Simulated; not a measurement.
{"property": "binding of a point defect to a dislocation", "host": "Si", "host_structure": "diamond-cubic", "dislocation": "90° Shockley partial", "burgers_vector": "1/6⟨112⟩, 2.22 Å long", "line": "⟨110⟩", "glide_plane": "{111}", "form": "glide set, with the double-period reconstruction", "defect": "Bi in place of Si", "series": ["Substitutes for Si, and its vacancy, at the 90° Shockley partial (double period) in Si, by defect", "Bi in place of Si at the dislocations of Si, by dislocation", "Substitutional Bi at the 90° Shockley partial (double period) in diamond-cubic elements, by host"], "definition": "The defect's energy in the perfect crystal less that at its best place found at the core, each over the same cell without it, so that a positive value means attraction. The defect is defined by the atoms added and removed, and may take any shape. The main value has the Fermi level at the middle of each method's own gap, and on each side the charge that HSE06 makes stable there, among those found. The cores' own bands keep their filling.", "cell": "A periodic cell of 576 atoms, 15.4 Å long along the line, has two straight dislocations of opposite sign, joined by a ribbon of intrinsic stacking fault. Each lies 19 Å from the nearest other, and the cell was strained to cancel its mean stress, except along the line. One dislocation takes the defect.", "method": "Plane-wave PAW DFT in our DFT code, at 0 K, with no vibrations or spin–orbit coupling. Every run has a cutoff of 330 eV (the middle of its fade, and below the program's default for many elements) and Gaussian smearing of 0.01 eV. r²SCAN relaxed the structures, at its own lattice. The values in HSE06 and a dielectric-dependent r²SCAN hybrid (8.5% exact exchange, which is 1/ε∞ in r²SCAN) are single points on those. Each supercell's energy follows our DFT code's search for lower electronic states, magnetic ones included. The reference is a perfect supercell of 576 atoms with the same length along the line. Forces are under 0.02 eV/Å, at the k-point (¼, ¼, ¼). Charged cells have Kumagai and Oba's correction, with r²SCAN's static permittivity (a mean of 11.7), and the two cells are aligned by the potential at the atoms farthest from the cores. A charge counts only where our own test finds its carriers bound to the defect, and not spread through the cell or along a core. A carrier that only a hybrid's own relaxation would trap is missed.", "search": "At the core the learned potential PET-MAD made 79 relaxations, from unlike sites and from random leaps. At each charge of the main search another learned potential relaxed 59 starts. DFT relaxed 13 structures: the lowest of those and some sites picked for their strain or bonding, and at other charges its own lowest and some with a bond opened. The perfect crystal was searched likewise, with 3 in DFT.", "known_errors": "This kind of calculation missed its small check against measurements. In Si, r²SCAN binds neutral O 44% and neutral B 90% more strongly than measured, and neutral Au 53% more weakly, though measurements average over sites. A weaker check of sites, mostly against images of nitride alloys, passed with 9 of 10: in eight cases in GaN, AlN and diamond (four from one experiment) r²SCAN puts the solute on the observed side of the core, as its size alone would, and in GaN it picks the dislocation that gathers more Al, but not the one that gathers more Mg. Binding energies in other hosts, and the charge levels, are unchecked. In 15 repeats, a cell with 1.8 times the atoms changed r²SCAN's binding by 0.025 eV (3%) on average, and by up to 0.08 eV (20%) for a charged dopant in GaAs. In 5, a longer line changed it by 0.016 eV (1%) on average. In 29 random cases, two searches from different seeds, one twice as wide and neither with exchanges of atoms, gave main values within 0.05 eV in 25. For a vacancy and an interstitial in SiC they differed by 0.6 and 0.7 eV (19 and 66%). In 6 cases the energy at some charge differed by over 0.1 eV, so the other charges and the levels are less sure. On 67 bindings in 14 semiconductors, r²SCAN in VASP differed by 0.024 eV (2%) on average, and at most by 0.18 eV (43%), for Cu in InP. That leaves out five in which VASP ended in another spin state, and those in which it gave no value. In 58 tests of r²SCAN, PBEsol and RPBE on small cells, these settings gave forces within 0.5% of those at 600 eV with the default cores.", "charge": {"at_the_core": 1, "in_the_perfect_crystal": 1}, "binding_energy_eV": {"r²SCAN": 0.49, "HSE06": 0.46, "dielectric-dependent r²SCAN hybrid": 0.48}, "agreement": "All find attraction. They span 0.03 eV, or 6% of their mean size.", "by_charge": {"+1": {"r²SCAN at the core": "4 Si at 2.65–2.74 Å, 0.0 μB", "r²SCAN in the perfect crystal": "4 Si at 2.62 Å, 0.0 μB", "binding_eV": {"r²SCAN": 0.49, "HSE06": 0.46}}, "0": {"r²SCAN at the core": "4 Si at 2.63–2.74 Å, 1.0 μB, but not stable while the clean core is neutral, so the core itself may hold these carriers", "r²SCAN in the perfect crystal": "leaves electrons in a band"}, "−1": {"r²SCAN at the core": "4 Si at 2.63–2.74 Å, 0.0 μB, but not stable while the clean core is neutral, so the core itself may hold these carriers", "r²SCAN in the perfect crystal": "leaves electrons in a band"}, "−3": {"r²SCAN at the core": "leaves electrons in a band", "r²SCAN in the perfect crystal": "not calculated"}}, "charge_levels": {"about": "Transitions between the charges that count, in eV above the perfect crystal's valence edge, so with no shallow, hydrogen-like ones. HSE06 has only the charges that r²SCAN makes stable in or near its gap, at the core or in the crystal. The core's are given only within the window in which the clean core stays neutral, as judged by the clean array's bands and by opening a bond to trap two carriers.", "r²SCAN": {"crystal's_gap": 0.77, "in_the_perfect_crystal": "none found", "window": [0.07, 0.59], "at_the_core": "none found", "binding_eV_with_the_Fermi_level_at_the_window's_ends": [0.49, 0.49]}, "HSE06": {"crystal's_gap": 1.15, "in_the_perfect_crystal": "none found", "window": [0.09, 0.97], "at_the_core": "none found", "binding_eV_with_the_Fermi_level_at_the_window's_ends": [0.46, 0.46]}}, "by_place": {"about": "r²SCAN's binding at each unlike place that it relaxed, with the charge +1 there and in the perfect crystal.", "columns": ["x from the core's middle (Å)", "y", "the clean site's volume (% over the crystal's)", "nearest atoms", "binding (eV)"], "rows": [[2.2, 3.5, 6.6, "4 Si at 2.65–2.74 Å", 0.49], [-1.2, 3.6, 4.6, "4 Si at 2.63–2.72 Å", 0.4], [0.1, 2.8, 6.6, "4 Si at 2.65–2.70 Å", 0.35], [0.6, -0.4, 0.0, "4 Si at 2.60–2.70 Å", 0.2], [-11.0, -8.9, 0.1, "4 Si at 2.62–2.63 Å", 0.01, "between the dislocations"], [-2.2, -3.6, -5.9, "4 Si at 2.57–2.60 Å", -0.31]]}, "structures_in_r²SCAN": {"about": "Of the main states. Atoms are given in Å from the guest, with z along the line, and at the core y normal to {111}. The crystal's nearest neighbours are 2.36 Å apart. A Löwdin charge depends on its basis, and suits only a comparison of the two places.", "clean_core": {"period_ang": 7.7, "in_7.70_ang_of_line": {"rings_of_3_4_5_or_7_atoms": {"5": 4, "7": 8}, "atoms_without_their_four_usual_neighbours": {}}, "shortest_and_longest_bonds_ang": {"Si–Si": [2.31, 2.46]}, "least_and_greatest_bond_angle_deg": [94, 134]}, "at_the_core": {"ang_from_the_core's_middle": 4.1, "side": "away from the extra half-plane (stretched)", "clean_site's_Voronoi_volume_percent_over_the_crystal's": 6.6, "clean_site's_neighbours": {"Si": 4}, "electron's_potential_energy_at_the_clean_site_over_the_far_atoms'_eV": -0.35, "nearest_atoms": "4 Si at 2.65–2.74 Å", "ang_off_its_site": 0.06, "host_atoms_that_moved_over_0.3_bonds": 0, "Lowdin_charge_e": 0.28, "moment_added_to_the_cell_muB": 0.0, "charge_correction_eV": 0.06, "atoms": ["Bi 0.00 0.00 0.00", "Si 1.43 -0.73 2.11", "Si 1.48 -0.72 -2.11", "Si 0.03 2.69 0.01", "Si -2.62 -0.79 0.12", "Si 0.17 0.16 -3.88", "Si 1.60 -3.07 1.79", "Si -3.42 0.08 -1.92", "Si 0.17 0.16 3.92", "Si 0.65 -3.95 -0.25", "Si -1.10 3.34 -1.95", "Si -1.10 3.33 1.98", "Si -3.43 0.08 2.12", "Si 2.32 3.35 0.01", "Si 3.59 0.19 1.94", "Si 3.61 0.21 -1.93", "Si 1.86 -3.05 -2.04"]}, "in_the_perfect_crystal": {"nearest_atoms": "4 Si at 2.62 Å", "ang_off_its_site": 0.0, "host_atoms_that_moved_over_0.3_bonds": 0, "Lowdin_charge_e": 0.31, "moment_added_to_the_cell_muB": 0.0, "charge_correction_eV": 0.07, "atoms": ["Bi 0.00 0.00 0.00", "Si 1.24 -0.88 -2.14", "Si 1.24 -0.88 2.14", "Si -2.47 -0.88 0.00", "Si 0.00 2.62 0.00", "Si -0.01 0.01 -3.91", "Si -0.01 0.01 3.91", "Si -3.39 0.01 -1.97", "Si -3.39 0.01 1.97", "Si -2.25 -3.21 0.00", "Si -1.13 3.19 -1.97", "Si -1.13 3.19 1.97", "Si 3.40 0.01 -1.95", "Si 1.13 -3.21 -1.95", "Si 2.27 3.19 0.00", "Si 3.40 0.01 1.95", "Si 1.13 -3.21 1.95"]}}, "run_times": ["r²SCAN relaxation of the host alone in the dipole's cell, with a search for lower electronic states, in our DFT code (576 atoms): 339 s on 32 vCPUs (AMD EPYC).", "a search of a defect's sites and shapes, with the learned potential PET-MAD, 2 runs (576 atoms): 160 to 210 s each on 16 vCPUs (AMD EPYC).", "r²SCAN relaxation of the defect in the dipole's cell, with a search for lower electronic states, in our DFT code, 13 runs (576 atoms): 26 to 49 s each on one H100.", "relaxations with a learned potential, and not DFT, 7 runs (576 atoms): 2 to 11 s each on one shared H100.", "HSE06 single point of the defect in the dipole's cell, with a search for lower electronic states, in our DFT code, 3 runs (576 atoms): 53 to 59 s each on one H100.", "HSE06 single point of the host alone in the dipole's cell, with a search for lower electronic states, in our DFT code (576 atoms): 44 s on one H200.", "r²SCAN relaxation of carriers that the clean core traps, in the dipole's cell, with a search for lower electronic states, in our DFT code, 2 runs (576 atoms): 328 to 339 s each on 32 vCPUs (AMD EPYC).", "dielectric-dependent r²SCAN hybrid single point of the defect in the dipole's cell, with a search for lower electronic states, in our DFT code (576 atoms): 69 s on one H100.", "dielectric-dependent r²SCAN hybrid single point of the host alone in the dipole's cell, with a search for lower electronic states, in our DFT code (576 atoms): 54 s on one H200.", "r²SCAN relaxation of the host alone in the perfect supercell, with a search for lower electronic states, in our DFT code (576 atoms): 321 s on 32 vCPUs (AMD EPYC).", "r²SCAN relaxation of the defect in the perfect supercell, with a search for lower electronic states, in our DFT code, 3 runs (576 atoms): 30 to 76 s each on one H100.", "HSE06 single point of the defect in the perfect supercell, with a search for lower electronic states, in our DFT code (576 atoms): 53 s on one H100.", "HSE06 single point of the host alone in the perfect supercell, with a search for lower electronic states, in our DFT code (576 atoms): 47 s on one H100.", "dielectric-dependent r²SCAN hybrid single point of the defect in the perfect supercell, with a search for lower electronic states, in our DFT code (576 atoms): 66 s on one H100.", "dielectric-dependent r²SCAN hybrid single point of the host alone in the perfect supercell, with a search for lower electronic states, in our DFT code (576 atoms): 56 s on one H200."]}